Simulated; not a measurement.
{"formula": "ZrHg2In", "space_group": "P4/mmm", "property": "Bader charges", "method": {"name": "r²SCAN, with Bader's analysis of the density", "program": "our DFT code", "known_error": "In our tests on over 100 crystals, our DFT code's and VASP's mean charges of an element differed by 0.01 e in the median, and by about 0.3 e at most, in perchlorates, where our DFT code's match a calculation with all the electrons."}, "notes": ["A Bader charge is not an oxidation state: in a salt it's usually smaller, and in an alloy it also counts how the atoms share the space.", "Our own script averages the atoms' charges, and gives any maximum of the density on a bond between two like atoms of a non-metal or metalloid to those atoms.", "Electrons between the atoms, as in an electride, count as an atom's unless the density has a maximum there.", "The values leave out spin–orbit coupling."], "structure": {"cell": {"a": 4.373, "c": 4.479}, "sites": [["Zr", "1a", 0, 0, 0], ["Hg", "2e", 0, 0.5, 0.5], ["In", "1c", 0.5, 0.5, 0]], "relaxed_in": "r²SCAN", "starting_structure": "a calculated one from the Alexandria database"}, "values": {"mean_charges_e": {"Zr": 1.41, "Hg": -0.67, "In": -0.06}, "mean_basin_volumes_Å3": {"Zr": 16.3, "Hg": 23.9, "In": 21.5}}, "ground_state": {"method": "r²SCAN", "program": "our DFT code", "energy_above_hull_meV_per_atom": 0, "magnetic_order": "none"}, "run_times": {"this_property": ["Our DFT code, r²SCAN single point with Bader charges (4 atoms, 2,420 k-points): 32 s on 4 vCPUs (Intel Xeon)."]}}